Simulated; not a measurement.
{"formula": "YTaO4", "space_group": "I4_1/a", "property": "point defect", "of": {"defect": "O vacancy"}, "method": {"name": "DD-RSH-CAM supercell at one k-point, with the atoms held where r²SCAN left them after a search in PBEsol, and corrected for its size", "program": "VASP 6.6.1, with our DFT code for the band gap and the permittivities, and pydefect 0.10.1 for the correction", "known_error": "Seven anion vacancies' levels were 0.2 eV from measured ones on average."}, "notes": ["Charges from +2 to −4 were calculated, in a supercell of 60 atoms whose images lie 9.9 Å apart. There, at one mean-value k-point, away from Γ, VASP relaxed 14 defect structures with PBEsol, and then, with r²SCAN, the best at each charge that the defect held. A relaxation stops, often at its first step in the second functional, once it is predicted to gain under 4 meV more in the first or 8 meV in the second, and that gain is counted. One that runs out of steps may have up to 50 meV left. The size correction (after Kumagai and Oba) uses a static permittivity of 15 to 21 by axis.", "The remaining notes are on the crystal's structure and ground state.", "In a wide-gap oxide of Ti, V, Nb, Ta, Mo or W, the gap in r²SCAN is typically 0 to 15% below the measured edge of absorption, by our tests."], "caution": "Some of these results are doubtful; see the notes after them.", "structure": {"origin_choice": 2, "cell": {"a": 5.198, "c": 10.96}, "sites": [["Y", "4a", 0, 0.25, 0.125], ["Ta", "4b", 0, 0.25, 0.625], ["O", "16f", 0.1793, 0.0015, 0.7156]], "relaxed_in": "r²SCAN", "starting_structure": "a guess, made by putting other elements into another crystal's structure, and relaxing or resizing it with learned potentials"}, "values": {"host_band_gap_eV": 7.36, "stable_charges": [2, 1, 0, -1], "further_charges_may_be_stable": true, "transition_levels": [{"charges": "+2/+1", "above_valence_band_eV": 4.25, "below_conduction_band_eV": 3.11}, {"charges": "+1/0", "above_valence_band_eV": 4.82, "below_conduction_band_eV": 2.55}, {"charges": "0/-1", "above_valence_band_eV": 6.17, "below_conduction_band_eV": 1.19}]}, "ground_state": {"method": "r²SCAN", "program": "our DFT code", "energy_above_hull_meV_per_atom": 15, "magnetic_order": "none"}, "notes_on_the_results": {"notes": ["VASP then ran DD-RSH-CAM on seven of the defect's structures and on the perfect cell, with the atoms held. Those are the states that were stable in r²SCAN or might become so, and the hybrid hasn't tested any other charge. The valence-band top is the perfect cell's highest level, moved by r²SCAN's step from its k-point to the true top, and the gap of 7.4 eV is DD-RSH-CAM's by our DFT code. These values leave out spin–orbit coupling, which narrows the ground state's gap by 0.02 eV. DD-RSH-CAM's share of exact exchange falls from 100% at short range to 24% at long range, which is the inverse of the crystal's electronic permittivity, and is half way between at 0.3 Å. Where a band edge is made of d levels whose shell isn't full, DD-RSH-CAM's gap can be far too wide: by 1 to 3 eV in the monoxides from MnO to NiO (Liu et al., 2020, J. Phys.: Condens. Matter 32, 015502). In our tests it is 0.7 eV too wide in TiO₂, whose shell is empty, and in LiCoO₂, whose cobalt has no moment, it is 6.5 eV where HSE06 gives 4.2.", "The study in r²SCAN has these doubts. At a charge of −2, but for the move of the conduction-band bottom to HSE06's, electrons are bound hardly more deeply than in the perfect crystal, if at all, and may lie on the host. So that charge isn't counted. A charge more negative than −2 would be unusual for this defect, and isn't counted. Whether a charge more negative than 0 is stable isn't known, since that turns on an energy that this method can't give. The hybrid ran only on its structures, so a level beside a charge of −2 and −3 isn't settled here either.", "As the Fermi level rises through the gap, the defect's charge seems to go from +2 to +1, then 0, then −1, then −4. (+2/+1) lies 4.25 eV above the valence-band top and 3.11 eV below the conduction-band bottom. (+1/0) lies 4.82 eV above the valence-band top and 2.55 eV below the conduction-band bottom. (0/−1) lies 6.17 eV above the valence-band top and 1.19 eV below the conduction-band bottom. (−1/−4) isn't settled, and came out 6.19 eV above the valence-band top and 1.17 eV below the conduction-band bottom. It takes more than one electron at once, but there the charge −2 lies 0.04 eV higher and −3 lies 0.01 eV higher, so near that a negative U isn't shown.", "Counting from the valence-band top, the study from r²SCAN's energies, in HSE06's gap of 6.1 eV, has (+2/+1) at 3.45 eV; (+1/0) at 4.03 eV; (0/−2) at 5.31 eV; (−2/−3) at 5.35 eV; (−3/−4) at 5.40 eV. That puts (+2/+1) 2.60 eV, (+1/0) 2.03 eV, (0/−2) 0.75 eV, (−2/−3) 0.71 eV and (−3/−4) 0.66 eV below HSE06's conduction-band bottom. Not all of that study's levels are settled.", "At a charge of +2, its nearest Ta (at first 1.88 Å away) moves about 0.4 Å outwards. At a charge of +1, with one unpaired electron and 68% of the atoms' spin on one Ta, its nearest Ta (at first 1.88 Å away) moves by under 0.05 Å on average. At a charge of 0, its nearest Ta (at first 1.88 Å away) moves about 0.1 Å inwards. At a charge of −1, with one unpaired electron and 81% of the atoms' spin on one Ta, its nearest Ta (at first 1.88 Å away) moves about 0.2 Å inwards. At a charge of −4, its nearest Ta (at first 1.88 Å away) moves about 0.35 Å inwards.", "At a charge of −3, DD-RSH-CAM leaves a force of 1.0 eV/Å, net of any in the perfect cell, on an atom of a localised state that misses being stable by 0.01 eV, so that state might gain up to some tenths of an eV by relaxing.", "At a charge of −4 the defect has more electrons than its kind usually holds. The extra electrons may be trapped on the host's atoms beside it, and no run shows whether they would be lower if trapped far away.", "In the study in r²SCAN, the last electron at a charge of −1 is bound hardly more deeply, if at all, than one that traps itself in the perfect crystal, which gains 0.72 eV with its self-interaction avoided. So it may belong or pass to the host, and that charge may not be stable.", "The remaining notes are on the crystal's structure and ground state.", "The crystal lies 15 meV per atom above another structure of this formula, a measured one (COD 1535553) in space group P2/c."]}, "run_times": {"this_property": ["Our DFT code, r²SCAN DFPT permittivity and Born charges with their ground state (12 atoms, 75 k-points, further k-points of its own for the field's response): 12 s on 16 vCPUs (AMD EPYC).", "Our DFT code, RPA@r²SCAN dielectric matrix at one q-point with its ground state (12 atoms, 9 k-points, 1,329 empty bands, 150 eV screening cutoff): 26 s on 16 vCPUs (Intel Xeon).", "Our DFT code, DD-RSH-CAM single point (12 atoms, 32 k-points): 16 s on 16 vCPUs (Intel Xeon).", "Our DFT code, DD-RSH-CAM's screened stand-in single point with band energies (12 atoms, 32 k-points, bands at 4 k-points): 35 s on 16 vCPUs (Intel Xeon).", "Our DFT code, r²SCAN single point (12 atoms, 75 k-points): 7 s on 4 vCPUs (Intel Xeon).", "Our DFT code, HSE06 single point with band energies (12 atoms, 32 k-points, bands at 4 k-points): 28 s on 16 vCPUs (Intel Xeon).", "Our DFT code, r²SCAN single point with band energies (12 atoms, 128 k-points, bands at 4 k-points): 9 s on 4 vCPUs (Intel Xeon).", "Our DFT code, r²SCAN DFPT Γ-point phonons, permittivity and Born charges with their ground state (12 atoms, 75 k-points, further k-points of its own for the field's response): 15 s on 16 vCPUs (AMD EPYC).", "pydefect, finite-size charge corrections, 25 runs: 2 to 3 s each on 4 vCPUs, summing to 60 s.", "Its runs, timed or not, include those on the perfect crystal, and the semilocal search for the defect's structures."]}}